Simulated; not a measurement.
{"material": "amorphous Hf₀.₇Ta₀.₃O₁.₈₄N₀.₂ on GaN", "family": "amorphous insulators on GaN and silicon carbide", "design": {"channel": "GaN", "host": "Hf", "guest": "Ta", "share": 0.3, "nitrogen": 0.1}, "what": "one periodic stack of amorphous Hf₀.₇Ta₀.₃O₁.₈₄N₀.₂ and GaN(0001), with two interfaces", "formula": "Ga120Hf24Ta10H18N128O70", "method": "Quenched from the melt with the learned potential PET-MAD, and partly relaxed in r²SCAN with the channel's inner planes held. The barriers use this stack's line-up, HSE06 edges for the channel, and dielectric-dependent PBE0 edges for the vibrating glass. The channel is two mirrored halves, whose backs are capped with hydrogen and face each other across a gap.", "check_against_measurements": {"summary": "Barriers for holes were compared with 18 photoemission values from three groups, mostly of simple oxides on GaN. A change of insulator within one group's values was 0.63 eV off, against 1.03 eV for predicting no change, but among the metal oxides alone it was hardly better than predicting no change. Barriers for electrons failed the same check (1.6 eV off, no better than no change), and oxynitrides, the interface's own dipole and the other properties are unchecked.", "properties": {"barrier for holes": {"bar": "missed, with an error in a change of 0.63 eV, where 0.5 was allowed and predicting no change gives 1.03", "least_change_taken_as_resolved": "0.65 eV"}}, "failed": {"barrier for electrons": "an error in a change of 1.63 eV, against a bar of 0.50 and 1.60 for predicting no change"}}, "known_limit": "Against 12 measured cases on GaN and SiC, ten of this method's conduction edges were within about 0.8 eV, as often high as low. MgO's was about 3 eV too low, and that of an oxide of Al and Ti 1.5 eV too high. So a change in the barrier for electrons between insulators was no better than predicting none.", "caveats": ["By our own rule, a cell is partly crystallised if its cations' strongest Bragg peak is over half a perfect crystal's. Glassy ones have 0.15 to 0.4 of it, and some lie between.", "The hybrid's gaps of these glasses can miss those of real films by about 2 eV either way. Silica's is 9.9 eV against a measured 8.9 (Afanas'ev and Stesmans, 2000), and MgO's barriers on GaN are 2.3 eV for holes and 0.1 for electrons, against a measured 1.2 and 2.8 (Supardan and colleagues, 2019)."], "against_photoemission": "This very pair wasn't compared. In the check's HfO₂ on GaN, the barrier for holes is 0.31 eV above the median of 2 series of measurements (whose values span 1.3 eV). Nitrogen moves the valence edge, and this design may miss by another amount.", "quench_ps": 13.8, "partly_crystallised": false, "strongest_bragg_peak_of_the_cations": 0.241, "barriers_ev": {"electrons": 1.307, "holes": 0.753}, "r2scan_gap_at_one_k_point_ev": 2.406, "largest_force_left_ev_angstrom": 0.106, "structure_from_learned_potential": {"lattice_angstrom": [[9.567, 5.524, 0.0], [-9.567, 5.524, 0.0], [0.0, 0.0, 44.58]], "sites_fractional": [["Ga", 0.9982, 0.4959, 0.6291], ["Ga", 0.1603, 0.832, 0.6302], ["Ga", 0.9947, 0.9947, 0.6276], ["Ga", 0.1659, 0.3311, 0.6257], ["Ga", 0.3298, 0.6665, 0.6269], ["Ga", 0.3274, 0.1623, 0.6295], ["Ga", 0.5003, 0.5048, 0.631], ["Ga", 0.6678, 0.8377, 0.629], ["Ga", 0.5006, 0.0009, 0.633], ["Ga", 0.6609, 0.333, 0.632], ["Ga", 0.8298, 0.6625, 0.6302], ["Ga", 0.8341, 0.1705, 0.6264], ["N", 0.1619, 0.6656, 0.6151], ["N", 0.3316, 0.9951, 0.6161], ["N", 0.1627, 0.1617, 0.6142], ["N", 0.3344, 0.5008, 0.6148], ["N", 0.4984, 0.8352, 0.6153], ["N", 0.4958, 0.3351, 0.6163], ["N", 0.6668, 0.6692, 0.6156], ["N", 0.831, 0.0021, 0.6139], ["N", 0.6637, 0.1691, 0.6158], ["N", 0.83, 0.4952, 0.6164], ["N", 0.9955, 0.8268, 0.614], ["N", 0.0004, 0.3347, 0.6131], ["Ga", 0.1656, 0.6669, 0.5711], ["Ga", 0.3334, 0.9987, 0.572], ["Ga", 0.1665, 0.1653, 0.5706], ["Ga", 0.3347, 0.5005, 0.5708], ["Ga", 0.5004, 0.8349, 0.5714], ["Ga", 0.4997, 0.3338, 0.572], ["Ga", 0.6669, 0.6671, 0.5715], ["Ga", 0.833, 0.9999, 0.5705], ["Ga", 0.6652, 0.167, 0.5717], ["Ga", 0.8324, 0.4989, 0.5718], ["Ga", 0.9996, 0.8318, 0.5708], ["Ga", 0.9998, 0.3339, 0.57], ["N", 0.0, 0.5, 0.5568], ["N", 0.1667, 0.8333, 0.5568], ["N", 0.0, 0.0, 0.5568], ["N", 0.1667, 0.3333, 0.5568], ["N", 0.3333, 0.6667, 0.5568], ["N", 0.3333, 0.1667, 0.5568], ["N", 0.5, 0.5, 0.5568], ["N", 0.6667, 0.8333, 0.5568], ["N", 0.5, 0.0, 0.5568], ["N", 0.6667, 0.3333, 0.5568], ["N", 0.8333, 0.6667, 0.5568], ["N", 0.8333, 0.1667, 0.5568], ["Ga", 0.0, 0.5, 0.5129], ["Ga", 0.1667, 0.8333, 0.5129], ["Ga", 0.0, 0.0, 0.5129], ["Ga", 0.1667, 0.3333, 0.5129], ["Ga", 0.3333, 0.6667, 0.5129], ["Ga", 0.3333, 0.1667, 0.5129], ["Ga", 0.5, 0.5, 0.5129], ["Ga", 0.6667, 0.8333, 0.5129], ["Ga", 0.5, 0.0, 0.5129], ["Ga", 0.6667, 0.3333, 0.5129], ["Ga", 0.8333, 0.6667, 0.5129], ["Ga", 0.8333, 0.1667, 0.5129], ["N", 0.1667, 0.6667, 0.4985], ["N", 0.3333, 1.0, 0.4985], ["N", 0.1667, 0.1667, 0.4985], ["N", 0.3333, 0.5, 0.4985], ["N", 0.5, 0.8333, 0.4985], ["N", 0.5, 0.3333, 0.4985], ["N", 0.6667, 0.6667, 0.4985], ["N", 0.8333, 1.0, 0.4985], ["N", 0.6667, 0.1667, 0.4985], ["N", 0.8333, 0.5, 0.4985], ["N", 0.0, 0.8333, 0.4985], ["N", 1.0, 0.3333, 0.4985], ["Ga", 0.1667, 0.6667, 0.4546], ["Ga", 0.3333, 1.0, 0.4546], ["Ga", 0.1667, 0.1667, 0.4546], ["Ga", 0.3333, 0.5, 0.4546], ["Ga", 0.5, 0.8333, 0.4546], ["Ga", 0.5, 0.3333, 0.4546], ["Ga", 0.6667, 0.6667, 0.4546], ["Ga", 0.8333, 1.0, 0.4546], ["Ga", 0.6667, 0.1667, 0.4546], ["Ga", 0.8333, 0.5, 0.4546], ["Ga", 0.0, 0.8333, 0.4546], ["Ga", 1.0, 0.3333, 0.4546], ["N", 0.0, 0.5, 0.4402], ["N", 0.1667, 0.8333, 0.4402], ["N", 0.0, 0.0, 0.4402], ["N", 0.1667, 0.3333, 0.4402], ["N", 0.3333, 0.6667, 0.4402], ["N", 0.3333, 0.1667, 0.4402], ["N", 0.5, 0.5, 0.4402], ["N", 0.6667, 0.8333, 0.4402], ["N", 0.5, 0.0, 0.4402], ["N", 0.6667, 0.3333, 0.4402], ["N", 0.8333, 0.6667, 0.4402], ["N", 0.8333, 0.1667, 0.4402], ["Ga", 0.0, 0.5, 0.3963], ["Ga", 0.1667, 0.8333, 0.3963], ["Ga", 0.0, 0.0, 0.3963], ["Ga", 0.1667, 0.3333, 0.3963], ["Ga", 0.3333, 0.6667, 0.3963], ["Ga", 0.3333, 0.1667, 0.3963], ["Ga", 0.5, 0.5, 0.3963], ["Ga", 0.6667, 0.8333, 0.3963], ["Ga", 0.5, 0.0, 0.3963], ["Ga", 0.6667, 0.3333, 0.3963], ["Ga", 0.8333, 0.6667, 0.3963], ["Ga", 0.8333, 0.1667, 0.3963], ["N", 0.1667, 0.6667, 0.382], ["N", 0.3333, 1.0, 0.382], ["N", 0.1667, 0.1667, 0.382], ["N", 0.3333, 0.5, 0.382], ["N", 0.5, 0.8333, 0.382], ["N", 0.5, 0.3333, 0.382], ["N", 0.6667, 0.6667, 0.382], ["N", 0.8333, 1.0, 0.382], ["N", 0.6667, 0.1667, 0.382], ["N", 0.8333, 0.5, 0.382], ["N", 0.0, 0.8333, 0.382], ["N", 1.0, 0.3333, 0.382], ["H", 0.3333, 1.0, 0.3591], ["H", 0.1667, 0.1667, 0.3591], ["H", 0.3333, 0.5, 0.3591], ["H", 0.5, 0.8333, 0.3591], ["H", 0.6667, 0.6667, 0.3591], ["H", 0.6667, 0.1667, 0.3591], ["H", 0.8333, 0.5, 0.3591], ["H", 0.0, 0.8333, 0.3591], ["H", 1.0, 0.3333, 0.3591], ["Ga", 0.999, 0.5061, 0.9989], ["Ga", 0.1667, 0.8331, 0.0038], ["Ga", 0.0026, 0.002, 0.0028], ["Ga", 0.1627, 0.3309, 0.9986], ["Ga", 0.3312, 0.663, 0.0009], ["Ga", 0.3404, 0.1732, 0.9998], ["Ga", 0.4929, 0.5008, 0.0004], ["Ga", 0.6655, 0.8368, 0.9996], ["Ga", 0.495, 0.9953, 0.0003], ["Ga", 0.6726, 0.3406, 0.0002], ["Ga", 0.8312, 0.6691, 0.9987], ["Ga", 0.8332, 0.1677, 0.0001], ["N", 0.1666, 0.6662, 0.0151], ["N", 0.3347, 0.0038, 0.0153], ["N", 0.1716, 0.1699, 0.0149], ["N", 0.3269, 0.4963, 0.0151], ["N", 0.4979, 0.8307, 0.0149], ["N", 0.5036, 0.339, 0.014], ["N", 0.6631, 0.6682, 0.0137], ["N", 0.8335, 0.0007, 0.0146], ["N", 0.664, 0.1662, 0.0131], ["N", 0.8351, 0.5059, 0.0149], ["N", 0.9979, 0.8322, 0.015], ["N", 0.997, 0.3369, 0.0134], ["Ga", 0.1664, 0.6656, 0.0586], ["Ga", 0.3343, 0.0013, 0.0587], ["Ga", 0.1682, 0.168, 0.0584], ["Ga", 0.3323, 0.4992, 0.0584], ["Ga", 0.4999, 0.8327, 0.0584], ["Ga", 0.5006, 0.3342, 0.0581], ["Ga", 0.6665, 0.6669, 0.0577], ["Ga", 0.8329, 0.9998, 0.0585], ["Ga", 0.6664, 0.1667, 0.0577], ["Ga", 0.8341, 0.5011, 0.0582], ["Ga", 0.9989, 0.8325, 0.0587], ["Ga", 0.0, 0.3343, 0.0576], ["N", 0.0, 0.5, 0.0726], ["N", 0.1667, 0.8333, 0.0726], ["N", 0.0, 0.0, 0.0726], ["N", 0.1667, 0.3333, 0.0726], ["N", 0.3333, 0.6667, 0.0726], ["N", 0.3333, 0.1667, 0.0726], ["N", 0.5, 0.5, 0.0726], ["N", 0.6667, 0.8333, 0.0726], ["N", 0.5, 0.0, 0.0726], ["N", 0.6667, 0.3333, 0.0726], ["N", 0.8333, 0.6667, 0.0726], ["N", 0.8333, 0.1667, 0.0726], ["Ga", 0.0, 0.5, 0.1165], ["Ga", 0.1667, 0.8333, 0.1165], ["Ga", 0.0, 0.0, 0.1165], ["Ga", 0.1667, 0.3333, 0.1165], ["Ga", 0.3333, 0.6667, 0.1165], ["Ga", 0.3333, 0.1667, 0.1165], ["Ga", 0.5, 0.5, 0.1165], ["Ga", 0.6667, 0.8333, 0.1165], ["Ga", 0.5, 0.0, 0.1165], ["Ga", 0.6667, 0.3333, 0.1165], ["Ga", 0.8333, 0.6667, 0.1165], ["Ga", 0.8333, 0.1667, 0.1165], ["N", 0.1667, 0.6667, 0.1309], ["N", 0.3333, 1.0, 0.1309], ["N", 0.1667, 0.1667, 0.1309], ["N", 0.3333, 0.5, 0.1309], ["N", 0.5, 0.8333, 0.1309], ["N", 0.5, 0.3333, 0.1309], ["N", 0.6667, 0.6667, 0.1309], ["N", 0.8333, 1.0, 0.1309], ["N", 0.6667, 0.1667, 0.1309], ["N", 0.8333, 0.5, 0.1309], ["N", 0.0, 0.8333, 0.1309], ["N", 1.0, 0.3333, 0.1309], ["Ga", 0.1667, 0.6667, 0.1748], ["Ga", 0.3333, 1.0, 0.1748], ["Ga", 0.1667, 0.1667, 0.1748], ["Ga", 0.3333, 0.5, 0.1748], ["Ga", 0.5, 0.8333, 0.1748], ["Ga", 0.5, 0.3333, 0.1748], ["Ga", 0.6667, 0.6667, 0.1748], ["Ga", 0.8333, 1.0, 0.1748], ["Ga", 0.6667, 0.1667, 0.1748], ["Ga", 0.8333, 0.5, 0.1748], ["Ga", 0.0, 0.8333, 0.1748], ["Ga", 1.0, 0.3333, 0.1748], ["N", 0.0, 0.5, 0.1891], ["N", 0.1667, 0.8333, 0.1891], ["N", 0.0, 0.0, 0.1891], ["N", 0.1667, 0.3333, 0.1891], ["N", 0.3333, 0.6667, 0.1891], ["N", 0.3333, 0.1667, 0.1891], ["N", 0.5, 0.5, 0.1891], ["N", 0.6667, 0.8333, 0.1891], ["N", 0.5, 0.0, 0.1891], ["N", 0.6667, 0.3333, 0.1891], ["N", 0.8333, 0.6667, 0.1891], ["N", 0.8333, 0.1667, 0.1891], ["Ga", 0.0, 0.5, 0.233], ["Ga", 0.1667, 0.8333, 0.233], ["Ga", 0.0, 0.0, 0.233], ["Ga", 0.1667, 0.3333, 0.233], ["Ga", 0.3333, 0.6667, 0.233], ["Ga", 0.3333, 0.1667, 0.233], ["Ga", 0.5, 0.5, 0.233], ["Ga", 0.6667, 0.8333, 0.233], ["Ga", 0.5, 0.0, 0.233], ["Ga", 0.6667, 0.3333, 0.233], ["Ga", 0.8333, 0.6667, 0.233], ["Ga", 0.8333, 0.1667, 0.233], ["N", 0.1667, 0.6667, 0.2474], ["N", 0.3333, 1.0, 0.2474], ["N", 0.1667, 0.1667, 0.2474], ["N", 0.3333, 0.5, 0.2474], ["N", 0.5, 0.8333, 0.2474], ["N", 0.5, 0.3333, 0.2474], ["N", 0.6667, 0.6667, 0.2474], ["N", 0.8333, 1.0, 0.2474], ["N", 0.6667, 0.1667, 0.2474], ["N", 0.8333, 0.5, 0.2474], ["N", 0.0, 0.8333, 0.2474], ["N", 1.0, 0.3333, 0.2474], ["H", 0.3333, 1.0, 0.2703], ["H", 0.1667, 0.1667, 0.2703], ["H", 0.3333, 0.5, 0.2703], ["H", 0.5, 0.8333, 0.2703], ["H", 0.6667, 0.6667, 0.2703], ["H", 0.6667, 0.1667, 0.2703], ["H", 0.8333, 0.5, 0.2703], ["H", 0.0, 0.8333, 0.2703], ["H", 1.0, 0.3333, 0.2703], ["Hf", 0.7213, 0.9868, 0.8105], ["O", 0.8102, 0.6311, 0.672], ["O", 0.4963, 0.8733, 0.9079], ["O", 0.3327, 0.3501, 0.7737], ["O", 0.6218, 0.717, 0.8967], ["Hf", 0.4061, 0.4947, 0.8092], ["Hf", 0.4534, 0.912, 0.7505], ["O", 0.3075, 0.6458, 0.9591], ["O", 0.1082, 0.0558, 0.909], ["O", 0.9073, 0.8802, 0.873], ["N", 0.2498, 0.627, 0.9004], ["O", 0.9589, 0.3286, 0.8433], ["Ta", 0.6649, 0.0122, 0.9314], ["O", 0.0856, 0.6495, 0.7846], ["O", 0.6298, 0.1193, 0.7347], ["O", 0.8843, 0.1726, 0.7218], ["Ta", 0.929, 0.6079, 0.7607], ["N", 0.4494, 0.3594, 0.8352], ["O", 0.3352, 0.7582, 0.7218], ["O", 0.7167, 0.5898, 0.8584], ["O", 0.2697, 0.5518, 0.7867], ["O", 0.7109, 0.1528, 0.7959], ["O", 0.6284, 0.3378, 0.674], ["O", 0.0583, 0.8432, 0.8304], ["O", 0.6963, 0.3688, 0.9592], ["Hf", 0.6857, 0.7699, 0.7597], ["O", 0.7372, 0.6918, 0.7218], ["O", 0.2057, 0.3905, 0.8313], ["O", 0.9942, 0.5513, 0.9582], ["O", 0.9744, 0.9665, 0.724], ["O", 0.11, 0.4821, 0.7216], ["Hf", 0.2208, 0.796, 0.8197], ["Ta", 0.362, 0.16, 0.8451], ["Hf", 0.4604, 0.1535, 0.6957], ["O", 0.3698, 0.7744, 0.838], ["Hf", 0.4414, 0.7356, 0.8727], ["O", 0.3332, 0.8826, 0.7838], ["Ta", 0.7324, 0.7708, 0.8582], ["O", 0.3433, 0.1103, 0.8053], ["O", 0.8825, 0.4438, 0.9005], ["Hf", 0.1006, 0.9024, 0.8774], ["N", 0.5353, 0.0324, 0.6753], ["Hf", 0.6983, 0.0335, 0.6955], ["O", 0.0012, 0.7241, 0.9045], ["O", 0.5687, 0.6066, 0.7834], ["Hf", 0.0689, 0.2302, 0.8541], ["O", 0.6522, 0.4835, 0.9134], ["O", 0.4824, 0.9526, 0.9596], ["Hf", 0.0658, 0.4486, 0.8052], ["Hf", 0.2474, 0.4435, 0.7482], ["Hf", 0.9433, 0.8098, 0.6955], ["N", 0.1422, 0.3177, 0.957], ["Hf", 0.6407, 0.658, 0.9382], ["O", 0.5704, 0.8621, 0.7815], ["Hf", 0.3544, 0.1847, 0.7634], ["O", 0.4681, 0.5171, 0.9587], ["O", 0.4826, 0.3176, 0.7232], ["N", 0.8419, 0.9798, 0.7733], ["O", 0.3162, 0.1353, 0.6698], ["O", 0.3953, 0.4497, 0.9002], ["Hf", 0.0017, 0.1587, 0.9304], ["O", 0.8108, 0.0376, 0.907], ["Hf", 0.6364, 0.4921, 0.7019], ["O", 0.1862, 0.8502, 0.9621], ["Hf", 0.9764, 0.9312, 0.803], ["O", 0.5601, 0.2767, 0.7775], ["Ta", 0.1949, 0.014, 0.9424], ["O", 0.6314, 0.1542, 0.919], ["O", 0.8848, 0.7403, 0.7747], ["O", 0.0247, 0.697, 0.7247], ["O", 0.5192, 0.5456, 0.6732], ["O", 0.2588, 0.9384, 0.9107], ["Ta", 0.0267, 0.3187, 0.6933], ["O", 0.02, 0.4811, 0.6713], ["N", 0.8141, 0.6729, 0.9565], ["O", 0.1258, 0.0737, 0.7735], ["O", 0.6586, 0.8389, 0.9568], ["N", 0.3634, 0.1711, 0.9556], ["O", 0.4801, 0.2542, 0.8834], ["O", 0.766, 0.8064, 0.8161], ["O", 0.363, 0.0421, 0.7346], ["O", 0.8563, 0.1869, 0.6684], ["Ta", 0.7094, 0.2695, 0.7649], ["O", 0.7716, 0.4529, 0.7377], ["Hf", 0.1601, 0.6637, 0.6959], ["O", 0.493, 0.6052, 0.8494], ["O", 0.0342, 0.0159, 0.9615], ["Hf", 0.5499, 0.2715, 0.9287], ["O", 0.0492, 0.2978, 0.7741], ["O", 0.3191, 0.6657, 0.6691], ["O", 0.1531, 0.3229, 0.6668], ["O", 0.0979, 0.5958, 0.8401], ["O", 0.8273, 0.1349, 0.9588], ["Hf", 0.0493, 0.4796, 0.8787], ["Hf", 0.4838, 0.6982, 0.6949], ["O", 0.6072, 0.861, 0.7257], ["Ta", 0.8801, 0.5717, 0.9303], ["O", 0.6451, 0.891, 0.8524], ["Hf", 0.2685, 0.4735, 0.9289], ["O", 0.9353, 0.0676, 0.8275], ["O", 0.6554, 0.855, 0.6707], ["O", 0.1452, 0.2681, 0.7217], ["O", 0.2928, 0.9582, 0.8546], ["N", 0.0849, 0.3174, 0.8969], ["O", 0.1178, 0.7962, 0.6722], ["Hf", 0.3152, 0.8001, 0.9327], ["O", 0.4301, 0.5652, 0.728], ["Ta", 0.9939, 0.1125, 0.7487], ["Ta", 0.5314, 0.4577, 0.8728], ["O", 0.9539, 0.9391, 0.666], ["O", 0.1813, 0.1204, 0.8547], ["O", 0.8789, 0.4226, 0.7836]]}, "structure_after_r2scan": {"lattice_angstrom": [[9.567, 5.524, 0.0], [-9.567, 5.524, 0.0], [0.0, 0.0, 44.58]], "sites_fractional": [["Ga", 0.0008, 0.4958, 0.6296], ["Ga", 0.163, 0.8316, 0.6301], ["Ga", 0.9962, 0.9944, 0.6281], ["Ga", 0.1679, 0.3306, 0.6254], ["Ga", 0.3323, 0.6664, 0.6269], ["Ga", 0.3299, 0.162, 0.6297], ["Ga", 0.5025, 0.5046, 0.6311], ["Ga", 0.6697, 0.8372, 0.6287], ["Ga", 0.5036, 0.0013, 0.6329], ["Ga", 0.6634, 0.3334, 0.6319], ["Ga", 0.8325, 0.6626, 0.6304], ["Ga", 0.8364, 0.1714, 0.6265], ["N", 0.1641, 0.6651, 0.6151], ["N", 0.3338, 0.9952, 0.616], ["N", 0.1646, 0.1608, 0.6143], ["N", 0.3365, 0.5005, 0.6147], ["N", 0.5004, 0.8349, 0.6151], ["N", 0.4979, 0.3351, 0.6164], ["N", 0.6691, 0.6689, 0.6155], ["N", 0.8333, 0.0026, 0.614], ["N", 0.6664, 0.17, 0.6156], ["N", 0.8327, 0.4954, 0.6163], ["N", 0.9978, 0.8271, 0.6142], ["N", 0.0029, 0.3351, 0.613], ["Ga", 0.1657, 0.6668, 0.5712], ["Ga", 0.3337, 0.9987, 0.5721], ["Ga", 0.1666, 0.1649, 0.5708], ["Ga", 0.335, 0.5006, 0.5708], ["Ga", 0.5006, 0.835, 0.5714], ["Ga", 0.4999, 0.3339, 0.5721], ["Ga", 0.6673, 0.667, 0.5716], ["Ga", 0.8333, 0.0001, 0.5707], ["Ga", 0.6655, 0.1672, 0.5717], ["Ga", 0.8329, 0.499, 0.572], ["Ga", 0.9997, 0.8318, 0.5711], ["Ga", 0.0, 0.334, 0.57], ["N", 0.0, 0.5, 0.5568], ["N", 0.1667, 0.8333, 0.5568], ["N", 0.0, 0.0, 0.5568], ["N", 0.1667, 0.3333, 0.5568], ["N", 0.3333, 0.6667, 0.5568], ["N", 0.3333, 0.1667, 0.5568], ["N", 0.5, 0.5, 0.5568], ["N", 0.6667, 0.8333, 0.5568], ["N", 0.5, 0.0, 0.5568], ["N", 0.6667, 0.3333, 0.5568], ["N", 0.8333, 0.6667, 0.5568], ["N", 0.8333, 0.1667, 0.5568], ["Ga", 0.0, 0.5, 0.5129], ["Ga", 0.1667, 0.8333, 0.5129], ["Ga", 0.0, 0.0, 0.5129], ["Ga", 0.1667, 0.3333, 0.5129], ["Ga", 0.3333, 0.6667, 0.5129], ["Ga", 0.3333, 0.1667, 0.5129], ["Ga", 0.5, 0.5, 0.5129], ["Ga", 0.6667, 0.8333, 0.5129], ["Ga", 0.5, 0.0, 0.5129], ["Ga", 0.6667, 0.3333, 0.5129], ["Ga", 0.8333, 0.6667, 0.5129], ["Ga", 0.8333, 0.1667, 0.5129], ["N", 0.1667, 0.6667, 0.4985], ["N", 0.3333, 1.0, 0.4985], ["N", 0.1667, 0.1667, 0.4985], ["N", 0.3333, 0.5, 0.4985], ["N", 0.5, 0.8333, 0.4985], ["N", 0.5, 0.3333, 0.4985], ["N", 0.6667, 0.6667, 0.4985], ["N", 0.8333, 1.0, 0.4985], ["N", 0.6667, 0.1667, 0.4985], ["N", 0.8333, 0.5, 0.4985], ["N", 0.0, 0.8333, 0.4985], ["N", 1.0, 0.3333, 0.4985], ["Ga", 0.1667, 0.6667, 0.4546], ["Ga", 0.3333, 1.0, 0.4546], ["Ga", 0.1667, 0.1667, 0.4546], ["Ga", 0.3333, 0.5, 0.4546], ["Ga", 0.5, 0.8333, 0.4546], ["Ga", 0.5, 0.3333, 0.4546], ["Ga", 0.6667, 0.6667, 0.4546], ["Ga", 0.8333, 1.0, 0.4546], ["Ga", 0.6667, 0.1667, 0.4546], ["Ga", 0.8333, 0.5, 0.4546], ["Ga", 0.0, 0.8333, 0.4546], ["Ga", 1.0, 0.3333, 0.4546], ["N", 0.0, 0.5, 0.4402], ["N", 0.1667, 0.8333, 0.4402], ["N", 0.0, 0.0, 0.4402], ["N", 0.1667, 0.3333, 0.4402], ["N", 0.3333, 0.6667, 0.4402], ["N", 0.3333, 0.1667, 0.4402], ["N", 0.5, 0.5, 0.4402], ["N", 0.6667, 0.8333, 0.4402], ["N", 0.5, 0.0, 0.4402], ["N", 0.6667, 0.3333, 0.4402], ["N", 0.8333, 0.6667, 0.4402], ["N", 0.8333, 0.1667, 0.4402], ["Ga", 0.0, 0.5, 0.3963], ["Ga", 0.1667, 0.8333, 0.3963], ["Ga", 0.0, 0.0, 0.3963], ["Ga", 0.1667, 0.3333, 0.3963], ["Ga", 0.3333, 0.6667, 0.3963], ["Ga", 0.3333, 0.1667, 0.3963], ["Ga", 0.5, 0.5, 0.3963], ["Ga", 0.6667, 0.8333, 0.3963], ["Ga", 0.5, 0.0, 0.3963], ["Ga", 0.6667, 0.3333, 0.3963], ["Ga", 0.8333, 0.6667, 0.3963], ["Ga", 0.8333, 0.1667, 0.3963], ["N", 0.1667, 0.6667, 0.382], ["N", 0.3333, 1.0, 0.382], ["N", 0.1667, 0.1667, 0.382], ["N", 0.3333, 0.5, 0.382], ["N", 0.5, 0.8333, 0.382], ["N", 0.5, 0.3333, 0.382], ["N", 0.6667, 0.6667, 0.382], ["N", 0.8333, 1.0, 0.382], ["N", 0.6667, 0.1667, 0.382], ["N", 0.8333, 0.5, 0.382], ["N", 0.0, 0.8333, 0.382], ["N", 1.0, 0.3333, 0.382], ["H", 0.3333, 1.0, 0.3591], ["H", 0.1667, 0.1667, 0.3591], ["H", 0.3333, 0.5, 0.3591], ["H", 0.5, 0.8333, 0.3591], ["H", 0.6667, 0.6667, 0.3591], ["H", 0.6667, 0.1667, 0.3591], ["H", 0.8333, 0.5, 0.3591], ["H", 0.0, 0.8333, 0.3591], ["H", 1.0, 0.3333, 0.3591], ["Ga", 0.0002, 0.5056, 0.999], ["Ga", 0.1679, 0.8333, 0.0034], ["Ga", 0.0042, 0.002, 0.0022], ["Ga", 0.1642, 0.331, 0.9984], ["Ga", 0.3322, 0.663, 0.0007], ["Ga", 0.3421, 0.1731, 0.9994], ["Ga", 0.494, 0.5008, 0.0004], ["Ga", 0.6665, 0.8357, 0.9993], ["Ga", 0.4966, 0.995, 0.9999], ["Ga", 0.6739, 0.34, 1.0], ["Ga", 0.8324, 0.6686, 0.9984], ["Ga", 0.8343, 0.1671, 0.9998], ["N", 0.1678, 0.6664, 0.015], ["N", 0.3362, 0.0036, 0.0151], ["N", 0.1729, 0.1696, 0.0148], ["N", 0.3282, 0.4967, 0.0151], ["N", 0.4994, 0.8305, 0.0147], ["N", 0.505, 0.339, 0.0138], ["N", 0.6645, 0.668, 0.0137], ["N", 0.8348, 0.0001, 0.0143], ["N", 0.6654, 0.1659, 0.0131], ["N", 0.8363, 0.5055, 0.0148], ["N", 0.9992, 0.8323, 0.0148], ["N", 0.998, 0.3364, 0.0133], ["Ga", 0.1666, 0.6658, 0.0586], ["Ga", 0.3344, 0.0013, 0.0585], ["Ga", 0.1683, 0.1679, 0.0582], ["Ga", 0.3323, 0.4992, 0.0584], ["Ga", 0.5, 0.8327, 0.0582], ["Ga", 0.5006, 0.3341, 0.0579], ["Ga", 0.6666, 0.667, 0.0577], ["Ga", 0.8331, 0.9997, 0.0582], ["Ga", 0.6664, 0.1665, 0.0576], ["Ga", 0.8341, 0.5012, 0.0581], ["Ga", 0.999, 0.8325, 0.0585], ["Ga", 0.0001, 0.3342, 0.0575], ["N", 0.0, 0.5, 0.0726], ["N", 0.1667, 0.8333, 0.0726], ["N", 0.0, 0.0, 0.0726], ["N", 0.1667, 0.3333, 0.0726], ["N", 0.3333, 0.6667, 0.0726], ["N", 0.3333, 0.1667, 0.0726], ["N", 0.5, 0.5, 0.0726], ["N", 0.6667, 0.8333, 0.0726], ["N", 0.5, 0.0, 0.0726], ["N", 0.6667, 0.3333, 0.0726], ["N", 0.8333, 0.6667, 0.0726], ["N", 0.8333, 0.1667, 0.0726], ["Ga", 0.0, 0.5, 0.1165], ["Ga", 0.1667, 0.8333, 0.1165], ["Ga", 0.0, 0.0, 0.1165], ["Ga", 0.1667, 0.3333, 0.1165], ["Ga", 0.3333, 0.6667, 0.1165], ["Ga", 0.3333, 0.1667, 0.1165], ["Ga", 0.5, 0.5, 0.1165], ["Ga", 0.6667, 0.8333, 0.1165], ["Ga", 0.5, 0.0, 0.1165], ["Ga", 0.6667, 0.3333, 0.1165], ["Ga", 0.8333, 0.6667, 0.1165], ["Ga", 0.8333, 0.1667, 0.1165], ["N", 0.1667, 0.6667, 0.1309], ["N", 0.3333, 1.0, 0.1309], ["N", 0.1667, 0.1667, 0.1309], ["N", 0.3333, 0.5, 0.1309], ["N", 0.5, 0.8333, 0.1309], ["N", 0.5, 0.3333, 0.1309], ["N", 0.6667, 0.6667, 0.1309], ["N", 0.8333, 1.0, 0.1309], ["N", 0.6667, 0.1667, 0.1309], ["N", 0.8333, 0.5, 0.1309], ["N", 0.0, 0.8333, 0.1309], ["N", 1.0, 0.3333, 0.1309], ["Ga", 0.1667, 0.6667, 0.1748], ["Ga", 0.3333, 1.0, 0.1748], ["Ga", 0.1667, 0.1667, 0.1748], ["Ga", 0.3333, 0.5, 0.1748], ["Ga", 0.5, 0.8333, 0.1748], ["Ga", 0.5, 0.3333, 0.1748], ["Ga", 0.6667, 0.6667, 0.1748], ["Ga", 0.8333, 1.0, 0.1748], ["Ga", 0.6667, 0.1667, 0.1748], ["Ga", 0.8333, 0.5, 0.1748], ["Ga", 0.0, 0.8333, 0.1748], ["Ga", 1.0, 0.3333, 0.1748], ["N", 0.0, 0.5, 0.1891], ["N", 0.1667, 0.8333, 0.1891], ["N", 0.0, 0.0, 0.1891], ["N", 0.1667, 0.3333, 0.1891], ["N", 0.3333, 0.6667, 0.1891], ["N", 0.3333, 0.1667, 0.1891], ["N", 0.5, 0.5, 0.1891], ["N", 0.6667, 0.8333, 0.1891], ["N", 0.5, 0.0, 0.1891], ["N", 0.6667, 0.3333, 0.1891], ["N", 0.8333, 0.6667, 0.1891], ["N", 0.8333, 0.1667, 0.1891], ["Ga", 0.0, 0.5, 0.233], ["Ga", 0.1667, 0.8333, 0.233], ["Ga", 0.0, 0.0, 0.233], ["Ga", 0.1667, 0.3333, 0.233], ["Ga", 0.3333, 0.6667, 0.233], ["Ga", 0.3333, 0.1667, 0.233], ["Ga", 0.5, 0.5, 0.233], ["Ga", 0.6667, 0.8333, 0.233], ["Ga", 0.5, 0.0, 0.233], ["Ga", 0.6667, 0.3333, 0.233], ["Ga", 0.8333, 0.6667, 0.233], ["Ga", 0.8333, 0.1667, 0.233], ["N", 0.1667, 0.6667, 0.2474], ["N", 0.3333, 1.0, 0.2474], ["N", 0.1667, 0.1667, 0.2474], ["N", 0.3333, 0.5, 0.2474], ["N", 0.5, 0.8333, 0.2474], ["N", 0.5, 0.3333, 0.2474], ["N", 0.6667, 0.6667, 0.2474], ["N", 0.8333, 1.0, 0.2474], ["N", 0.6667, 0.1667, 0.2474], ["N", 0.8333, 0.5, 0.2474], ["N", 0.0, 0.8333, 0.2474], ["N", 1.0, 0.3333, 0.2474], ["H", 0.3333, 1.0, 0.2703], ["H", 0.1667, 0.1667, 0.2703], ["H", 0.3333, 0.5, 0.2703], ["H", 0.5, 0.8333, 0.2703], ["H", 0.6667, 0.6667, 0.2703], ["H", 0.6667, 0.1667, 0.2703], ["H", 0.8333, 0.5, 0.2703], ["H", 0.0, 0.8333, 0.2703], ["H", 1.0, 0.3333, 0.2703], ["Hf", 0.7305, 0.9876, 0.8098], ["O", 0.8171, 0.6322, 0.6719], ["O", 0.5012, 0.8693, 0.9078], ["O", 0.3433, 0.3497, 0.7734], ["O", 0.6359, 0.723, 0.8963], ["Hf", 0.4154, 0.4939, 0.809], ["Hf", 0.4634, 0.9128, 0.7502], ["O", 0.3095, 0.6457, 0.959], ["O", 0.1159, 0.0581, 0.9081], ["O", 0.9189, 0.884, 0.8704], ["N", 0.254, 0.6275, 0.9], ["O", 0.9673, 0.3267, 0.8431], ["Ta", 0.6701, 0.0089, 0.931], ["O", 0.0962, 0.6472, 0.7845], ["O", 0.6418, 0.1248, 0.733], ["O", 0.8958, 0.1672, 0.7212], ["Ta", 0.9403, 0.6086, 0.7608], ["N", 0.455, 0.3576, 0.8356], ["O", 0.3449, 0.7587, 0.7215], ["O", 0.7246, 0.5898, 0.8584], ["O", 0.2791, 0.5499, 0.7862], ["O", 0.7185, 0.1502, 0.7942], ["O", 0.6338, 0.3407, 0.6737], ["O", 0.0685, 0.8391, 0.8299], ["O", 0.7007, 0.365, 0.959], ["Hf", 0.6929, 0.7681, 0.76], ["O", 0.7474, 0.696, 0.7214], ["O", 0.2131, 0.3874, 0.831], ["O", 0.9971, 0.5477, 0.9582], ["O", 0.001, 0.97, 0.7245], ["O", 0.1215, 0.4829, 0.7213], ["Hf", 0.2313, 0.7938, 0.8196], ["Ta", 0.3717, 0.1583, 0.8452], ["Hf", 0.4694, 0.1562, 0.6958], ["O", 0.3812, 0.7746, 0.8384], ["Hf", 0.4474, 0.7303, 0.873], ["O", 0.3418, 0.8777, 0.7834], ["Ta", 0.7407, 0.7726, 0.8573], ["O", 0.3631, 0.1099, 0.8054], ["O", 0.887, 0.4442, 0.9], ["Hf", 0.1084, 0.9013, 0.8769], ["N", 0.542, 0.034, 0.6749], ["Hf", 0.7062, 0.0354, 0.6952], ["O", 0.0056, 0.725, 0.9049], ["O", 0.5791, 0.6017, 0.7835], ["Hf", 0.0763, 0.228, 0.854], ["O", 0.6574, 0.4814, 0.9135], ["O", 0.487, 0.9535, 0.9593], ["Hf", 0.0756, 0.4458, 0.8048], ["Hf", 0.2599, 0.4435, 0.7478], ["Hf", 0.9526, 0.8108, 0.6957], ["N", 0.1462, 0.3166, 0.9569], ["Hf", 0.6418, 0.6536, 0.9375], ["O", 0.5801, 0.86, 0.7809], ["Hf", 0.3664, 0.1847, 0.7642], ["O", 0.4701, 0.5164, 0.9588], ["O", 0.4914, 0.32, 0.7233], ["N", 0.8526, 0.9773, 0.7725], ["O", 0.3244, 0.1362, 0.6699], ["O", 0.4087, 0.4644, 0.9], ["Hf", 0.0069, 0.1589, 0.9301], ["O", 0.8169, 0.0371, 0.9066], ["Hf", 0.6425, 0.4948, 0.702], ["O", 0.1887, 0.8499, 0.9618], ["Hf", 0.9863, 0.9304, 0.8039], ["O", 0.5729, 0.2809, 0.777], ["Ta", 0.1999, 0.0146, 0.9418], ["O", 0.6363, 0.1506, 0.9182], ["O", 0.8968, 0.7405, 0.7749], ["O", 0.0348, 0.6971, 0.7246], ["O", 0.5246, 0.5471, 0.6729], ["O", 0.2652, 0.9392, 0.9105], ["Ta", 0.0347, 0.3175, 0.6935], ["O", 0.0265, 0.481, 0.6714], ["N", 0.8146, 0.6689, 0.9561], ["O", 0.1378, 0.0742, 0.7752], ["O", 0.6604, 0.8352, 0.9566], ["N", 0.3694, 0.1706, 0.9554], ["O", 0.4867, 0.2545, 0.8834], ["O", 0.7731, 0.806, 0.8149], ["O", 0.3758, 0.0441, 0.7352], ["O", 0.8616, 0.19, 0.6681], ["Ta", 0.7202, 0.2718, 0.7638], ["O", 0.7826, 0.4551, 0.7372], ["Hf", 0.1672, 0.6631, 0.6961], ["O", 0.5051, 0.6066, 0.8486], ["O", 0.0382, 0.0146, 0.9609], ["Hf", 0.5556, 0.268, 0.9284], ["O", 0.0611, 0.2964, 0.7735], ["O", 0.3254, 0.6662, 0.6688], ["O", 0.1572, 0.3201, 0.6662], ["O", 0.11, 0.5934, 0.8396], ["O", 0.8297, 0.1329, 0.9587], ["Hf", 0.0537, 0.477, 0.8782], ["Hf", 0.4908, 0.7014, 0.6951], ["O", 0.6163, 0.8638, 0.7253], ["Ta", 0.8845, 0.5694, 0.9302], ["O", 0.6538, 0.891, 0.8516], ["Hf", 0.2723, 0.4746, 0.9291], ["O", 0.9418, 0.0689, 0.8268], ["O", 0.6586, 0.8557, 0.6701], ["O", 0.1556, 0.2699, 0.7212], ["O", 0.3001, 0.9557, 0.8548], ["N", 0.0937, 0.3187, 0.897], ["O", 0.1241, 0.7953, 0.6718], ["Hf", 0.3192, 0.7999, 0.9322], ["O", 0.4453, 0.569, 0.7283], ["Ta", 0.008, 0.1111, 0.7491], ["Ta", 0.5409, 0.4596, 0.8726], ["O", 0.9556, 0.9385, 0.6665], ["O", 0.1875, 0.1161, 0.8526], ["O", 0.8906, 0.4212, 0.7826]]}, "definitions": "The barrier for holes is the channel's valence edge less the insulator's, and that for electrons is the insulator's conduction edge less the channel's. By our own rule, the glass's valence edge passes over one filled level for every 20 anions, which in oxides usually puts it 0.2 to 0.7 eV under the highest, and with nitrogen can put it further. Its conduction edge passes over up to as many empty levels that are spread over fewer than ten atoms.", "run_times": ["r²SCAN and HSE06 on the channel's crystal (4 atoms): 11 s on 16 vCPUs (Intel Xeon).", "melt, quench and vibrations of the glass with PET-MAD, 6 runs (101 atoms): 1,751 to 3,455 s each on 4 vCPUs (AMD EPYC).", "r²SCAN relaxation of the glass in the DFT code, 6 runs (101 atoms): 184 to 347 s each on 16 vCPUs (Intel Xeon).", "levels of the glass in the DFT code, once with HSE06 and twice with dielectric-dependent PBE0, 6 runs (101 atoms): 477 to 1,176 s each on 16 vCPUs (Intel Xeon).", "melt and quench of the insulator on the channel with PET-MAD, 10 runs (280 atoms): 1,127 to 1,305 s each on 16 vCPUs (AMD EPYC).", "r²SCAN relaxation of the stack in the DFT code, 10 runs (370 atoms): 447 to 1,596 s each on 16 vCPUs (Intel Xeon)."]}